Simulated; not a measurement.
{"formula": "WMo2Ru5", "space_group": "Fmm2", "property": "electric field gradients and quadrupole couplings", "method": {"name": "r²SCAN", "program": "dft", "known_error": "In our tests on 74 crystals, 83 quadrupole couplings of various elements lay typically 10% from the measured ones, and within 25% four times in five, though small ones can be far off."}, "notes": ["The gradients are for atoms at rest. Vzz is the tensor's principal value of largest size. A coupling is the size of eQVzz/h, for the isotope's tabulated quadrupole moment Q (Stone, IAEA, INDC(NDS)-0833, 2021). A site's number counts its element's sites in the structure's order.", "Spin–orbit coupling is left out, which can move the gradients at and beside W. In our tests it moved some heavy elements' by next to nothing, and Bi's in Bi₂Se₃ by over half.", "We haven't compared a gradient at W with measurement, so the known error doesn't cover it."], "caution": "Some of these results are doubtful; see the notes after them.", "structure": {"cell": {"a": 5.524, "b": 8.81, "c": 9.415}, "sites": [["W", "4a", 0, 0, 0], ["Mo", "8c", 0, 0.2351, 0.3202], ["Ru", "4a", 0, 0, 0.4925], ["Ru", "8b", 0.25, 0.25, 0.0672], ["Ru", "8d", 0.2444, 0, 0.7457]], "relaxed_in": "r²SCAN", "starting_structure": "a calculated one from the Alexandria database"}, "values": {"sites": {"W": {"Vzz_1e21_V_per_m2": -8.13, "asymmetry": 0.76}, "Mo": {"Vzz_1e21_V_per_m2": 2.49, "asymmetry": 0.56, "Vzz_axis": "at 79° to its shortest bond (to Ru)", "isotope": "95Mo", "quadrupole_coupling_size_MHz": 1.32, "highest_NQR_line_MHz": 0.376}, "Ru1": {"Vzz_1e21_V_per_m2": 2.61, "asymmetry": 0.03, "isotope": "101Ru", "quadrupole_coupling_size_MHz": 29.0, "highest_NQR_line_MHz": 8.71}, "Ru2": {"Vzz_1e21_V_per_m2": -2.85, "asymmetry": 0.86, "isotope": "101Ru", "quadrupole_coupling_size_MHz": 31.7, "highest_NQR_line_MHz": 8.59}, "Ru3": {"Vzz_1e21_V_per_m2": 2.15, "asymmetry": 0.69, "isotope": "101Ru", "quadrupole_coupling_size_MHz": 23.9, "highest_NQR_line_MHz": 6.67}}}, "ground_state": {"method": "r²SCAN", "program": "dft", "energy_above_hull_meV_per_atom": 29, "magnetic_order": "none"}, "notes_on_the_results": {"notes": ["By Löwdin's projections, Mo's d orbitals hold 5.20 electrons, and dxy + dx²−y² − (dxz + dyz)/2 − dz² is +0.06, with z along the axis of Vzz. These counts move charge from anions to cations, so they compare only between sites with like neighbours, and to about 0.03 electron. A positive imbalance makes Vzz more positive, but uneven p orbitals, which aren't counted, often outweigh it.", "At W, Ru1, Ru2 and Ru3, a coarser mesh of k-points may change the gradient by up to a quarter, or by 0.04 × 10²¹ V/m² where it is small.", "Where the asymmetry is near 1, Vzz's sign and axis say little."]}, "run_times": {"this_property": ["r²SCAN single point with electric field gradients, 2 runs (8 atoms): 26 s (12×12×12 k-mesh) and 47 s (16×16×16 k-mesh) on 16 vCPUs (AMD EPYC).", "r²SCAN single point (8 atoms, 768 k-points): 54 s on 4 vCPUs (AMD EPYC).", "Together these used 23 vCPU-minutes."]}}